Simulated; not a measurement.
{"material": "amorphous Si₈₉Sr₁₁ oxide", "nominal_atomic_percent": {"O": 65.4, "Si": 30.8, "Sr": 3.81}, "how_its_cells_were_made": "The learned potential PET-MAD-S 1.6 cooled 6 melts of about 101 atoms (starting temperature 3900 to 4500 K) at 86 to 99 K/ps, with its pressure corrected to DFT's, to 45% of their starting temperature, and then to 300 K in a few ps. VASP, in r²SCAN+rVV10 without spin, then relaxed each glass's atoms and volume at 0 K. Springs kept the hot anions from pairing. So fast a quench leaves more disorder than a real glass has, and the composition may really crystallise or unmix.", "cells": 6, "density": {"method": "The volume that VASP's r²SCAN+rVV10 gave after the learned potential's quench.", "known_error": "It was 4% from the measured density (root mean square) in 45 oxide glasses and dense films.", "g_per_cm3": 2.49}, "thermal_conductivity": {"method": "Calculated by the harmonic theory of Allen and Feldman, in r²SCAN+rVV10 without spin, by our plane-wave PAW DFT code. That relaxed each cell's atoms again at its volume, to 0.003 eV/Å, and found its force constants by perturbation theory, at 500 eV and Γ. They were interpolated to 4×4×4 wavevectors, with the long-ranged forces of the Born charges. A mode's diffusivity sums its couplings to the others by the heat flux, and we gave that sum's delta function a Gaussian's standard deviation of 1.4 to 1.5 meV, which is four spacings of the lower half of the modes. The modes have Bose–Einstein statistics, and the structure is frozen at every temperature. Anharmonicity, the long free paths of sound waves, any electrons' heat and a film's interfaces are left out.", "known_error": "It usually reads low, and it failed its check on films. For about 55 bulk oxide glasses at room temperature, it gave a median 0.8 of the measured value, and 0.65 to 1.1 for eight in ten. About a quarter of those were measured as diffusivities, which we multiplied by our own heat capacities. For 19 oxide and nitride films the median was 0.8 too, but that range was 0.5 to 1.6, and it predicted the changes between one laboratory's films no better than assuming none. In–Zn and In–Ga–Zn oxides read 0.45 to 0.75, and no oxide of Hf or Zr could be checked. Other temperatures are nearly unchecked, and the cold values can be much lower still, as Si₃N₄'s was at 100 K.", "numerical_tests": "In tests on three to fourteen oxide cells each, other k-points, a higher cutoff or HSE06 moved the value at 300 K by under 2%. Twice the atoms moved Al₂O₃'s by 2%, and SiO₂'s by −1 ± 8%. VASP's force constants, with our own sum, agreed within 3% in two cells.", "at_300_k_w_per_m_k": 0.841, "its_standard_error_over_the_cells": 0.03, "by_cell_at_300_k_w_per_m_k": {"1": 0.906, "2": 0.843, "3": 0.747, "4": 0.844, "5": 0.959, "6": 0.748}, "thermal_diffusivity_at_300_k_mm2_per_s": 0.499, "by_temperature_w_per_m_k": {"100 K": 0.43, "150 K": 0.589, "200 K": 0.7, "250 K": 0.78, "300 K": 0.841, "400 K": 0.925, "500 K": 0.979, "600 K": 1.01}}, "minimum_thermal_conductivity": {"method": "Cahill and Pohl's formula, for comparison, with the speeds of sound from Voigt's averages of VASP's r²SCAN+rVV10 elastic constants. For those a learned potential proposed how the ions follow a strain.", "known_error": "For about 75 oxides and nitrides, the value at 300 K was a median 1.0 times the measured one, and 0.7 to 1.6 for eight in ten. Such cells' Young's moduli average about a fifth under the measured ones, so the speeds are probably a tenth low.", "longitudinal_and_transverse_speeds_km_per_s": [5.42, 3.28], "at_300_k_w_per_m_k": 0.97, "at_high_temperature_w_per_m_k": 1.1}, "thermodynamics": {"method": "Our harmonic sums over the same r²SCAN+rVV10 modes of our DFT code, at constant volume.", "known_error": "They weren't checked against measurements. They leave out anharmonicity, expansion, the glass transition and the configurational entropy.", "heat_capacity_j_per_g_k": {"100 K": 0.257, "150 K": 0.392, "200 K": 0.504, "250 K": 0.598, "300 K": 0.677, "400 K": 0.797, "500 K": 0.879, "600 K": 0.935}, "vibrational_entropy_at_300_k_j_per_k_and_mole_of_atoms": 15.2, "zero_point_energy_mev_per_atom": 100.0}, "vibrations": {"method": "Our sums over the same harmonic r²SCAN+rVV10 modes and Allen–Feldman diffusivities of our DFT code, with the cells pooled. A participation ratio is 1 where all atoms share a mode's energy equally.", "known_error": "They weren't checked against measurements. In four cells of various glasses, VASP's wavenumbers agreed within about 5 cm⁻¹ (root mean square). So small a cell describes the lowest band poorly, and overstates a localised mode's participation ratio.", "columns": ["per cent of the modes", "their mean diffusivity in mm²/s", "per cent of the conductivity at 300 K", "their mean participation ratio at Γ", "per cent of the infrared intensity at Γ, by the Born charges of every cell"], "by_wavenumber_per_cm": {"0 to 100": [7.6, 0.813, 20.0, 0.29, 0.3], "100 to 200": [12.3, 0.712, 27.7, 0.43, 0.8], "200 to 300": [11.6, 0.553, 18.8, 0.47, 1.1], "300 to 400": [13.0, 0.428, 14.5, 0.49, 4.2], "400 to 500": [12.2, 0.328, 9.1, 0.46, 11.5], "500 to 600": [5.1, 0.245, 2.4, 0.39, 2.6], "600 to 700": [4.7, 0.326, 2.4, 0.36, 2.3], "700 to 800": [6.5, 0.292, 2.3, 0.3, 5.1], "800 to 900": [5.4, 0.155, 0.9, 0.22, 4.1], "900 to 1000": [3.5, 0.055, 0.1, 0.08, 12.4], "1000 to 1100": [9.0, 0.169, 0.8, 0.21, 39.5], "1100 to 1200": [7.3, 0.252, 0.8, 0.22, 13.7], "1200 to 1300": [1.9, 0.218, 0.1, 0.11, 2.3]}}, "dielectric_response": {"method": "Perturbation theory in r²SCAN+rVV10 by our DFT code, on a shifted 2×2×2 mesh, with the ions' part from the harmonic modes at Γ. One soft mode can dominate that part in a cell, so these are medians over every cell.", "known_error": "These weren't themselves checked against measurements. In 356 oxide cells both constants were a median 2% above those of a method in VASP, whose static constant erred by about 25% against measured oxides. That one was 1.6 to 1.8 times too high for five of nine films with much La or Zr, and only 0.4 to 0.6 of the four highest measured constants, those of Nb₂O₅, SrTa₂O₆, LaLuO₃ and a bismuth borate.", "electronic_dielectric_constant": 2.25, "static_dielectric_constant": 4.81, "mean_born_charges_e": {"O": -1.64, "Si": 3.19, "Sr": 2.36}}, "run_times": ["r²SCAN+rVV10 relaxation, perturbation theory with a field and Allen–Feldman sums in our DFT code, 6 runs (99 to 101 atoms): 402 to 518 s each on 16 vCPUs (AMD EPYC)."]}